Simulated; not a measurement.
{"formula": "Na2TlPuO6", "space_group": "P2_1/c", "property": "refractive index and optical absorption", "method": {"name": "r²SCAN by independent particles, moved to HSE06's gap, without excitons, local fields, phonons or spin–orbit coupling", "program": "dft", "known_error": "We have no test on magnets, and in our tests on 54 other crystals with direct gaps over 1.2 eV, it missed the refractive index measured below the gap by 3% on average."}, "notes": ["In a magnet one shift for all transitions is crude, and those within an ion's own shell, which colour many such crystals, are missing. With Tl and Pu, spin–orbit coupling could lower the edge by anything from almost nothing to about 1.2 eV, and no value from this spectrum is corrected for that. If p, d or f levels of Tl and Pu form a band edge, spin–orbit coupling mixes them, which can brighten a weak or forbidden transition, though not one that parity forbids, and can shrink the spread between polarisations. r²SCAN misplaces the f levels of Pu, so the transitions from or to them are unreliable.", "Spin–orbit coupling, which is left out, splits a partly filled f shell, and may change the gap and this spectrum markedly.", "The onsets share the error of HSE06's gap. We have no test on such magnets, and in our tests on four magnetic dioxides of actinides HSE06 missed the measured gap by 0.3 eV on average.", "The remaining notes are on the crystal's structure and ground state.", "A partly filled 5f shell has several states in r²SCAN, and a calculation can end in one that is up to 0.1 eV per atom above the lowest, with another gap and another ranking of the magnetic orders.", "r²SCAN puts the filled 5f levels of plutonium too high and the empty ones too low, so the real gap may be much wider than r²SCAN's, as it was by 1.5 to 2 eV in our tests of three dioxides.", "With spin–orbit coupling a gap in r²SCAN is usually too narrow, so it needn't be nearer the real one than the gap without.", "r²SCAN can choose the wrong magnetic order, or give one to a crystal that really has none."], "caution": "The crystal's structure or ground state is in some doubt; see the notes after the results.", "values": {"refractive_index_at_long_wavelengths": 2.2, "electronic_permittivity": 4.86, "refractive_index_at_589_nm": 2.34, "refractive_index_at_589_nm_by_polarisation": {"nearly perpendicular to the bc plane": 2.29, "at 5° from c": 2.34, "along b": 2.39}, "birefringence_at_long_wavelengths": 0.094, "birefringence_at_589_nm": 0.097, "abbe_number": null, "onset_of_direct_absorption_at_1_per_μm_eV": 3.0, "onset_above_band_gap_eV": 0.33, "onset_of_direct_absorption_at_10_per_μm_eV": 3.3, "direct_absorption_at_589_nm_per_μm": 0, "efficiency_of_an_ideal_solar_cell_0.5_μm_thick_by_direct_absorption_percent": 4.8}, "structure": {"cell": {"a": 5.722, "b": 5.752, "c": 9.953, "beta": 123.49}, "sites": [["Na", "4e", 0.2171, 0.0394, 0.7335], ["Tl", "2a", 0, 0, 0], ["Pu", "2d", 0.5, 0, 0.5], ["O", "4e", 0.1421, 0.209, 0.4519], ["O", "4e", 0.2556, 0.7365, 0.4221], ["O", "4e", 0.3968, 0.0639, 0.2846]], "relaxed_in": "r²SCAN", "starting_structure": "a calculated one from the Alexandria database"}, "ground_state": {"method": "r²SCAN", "program": "dft", "energy_above_hull_meV_per_atom": 48, "magnetic_order": "antiferromagnetic"}, "notes_on_the_results": {"notes": ["Every transition is moved up by 1.17 eV, which makes the least direct gap 2.68 eV, as in HSE06. That is also its band gap.", "The transition across r²SCAN's least direct gap is forbidden or nearly so: its Kane energy 2|p|²/m is under 0.01 eV. No transition at that point up to 3.0 eV higher has a mean Kane energy of 1 eV.", "Direct absorption that is under 1 per μm, but can still matter in a thick piece, begins at the least direct gap of 2.68 eV.", "Some polarisation reaches 1 per μm at 2.92 eV, and at 3.09 eV all of them do, a spread of 0.17 eV. The first polarisation lies at 34° from b and the last at 58° from c, 79° apart.", "Up to 10 eV, the mean ε₂, smoothed by 0.1 eV, has peaks of 4.7 at 3.9 eV and 7.1 at 6.7 eV.", "The mean index rises by 0.1352 from 656 to 486 nm, for an Abbe number of 9.9, which doesn't count, since the crystal absorbs at or near those wavelengths.", "Sunlight (AM1.5G) offers 4.2 mA/cm² above the band gap of 2.68 eV, of which a film 500 nm thick on a mirror, with no reflection at its front, absorbs 2.2. With only the radiative loss of a perfect absorber with that gap, a film's efficiency would be 4.8%.", "The remaining notes are on the crystal's structure and ground state.", "The ground state's moments on plutonium are the spins alone, without the orbital moments that spin–orbit coupling brings. The real moments on plutonium, and their order, may be quite different, or they may vanish.", "The ground state's band edges weren't searched for again with spin–orbit coupling, so its gap with that may be too wide."]}, "run_times": {"this_property": ["HSE06 single point with band energies, 2 runs (40 atoms, 18 k-points, bands at 6 k-points, spin-polarised): 15 to 20 min each on 32 vCPUs (Intel Xeon).", "PBEsol+U single point, 2 runs (40 atoms, 9 k-points, spin-polarised): 71 to 98 s each on 4 vCPUs (Intel Xeon).", "PBEsol+U search for the lowest filling of the orbitals (40 atoms, 9 k-points, spin-polarised, light settings): 90 s on 4 vCPUs (Intel Xeon).", "r²SCAN single point with independent-particle optics, 2 runs (40 atoms, 80 k-points, spin-polarised): 6.9 min (1 k-point for the optics, 105 empty bands) and 76 min (166 empty bands, k·p interpolation between the k-points) on 16 vCPUs (Intel Xeon).", "Together these used 41 vCPU-hours."]}}